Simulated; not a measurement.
{"formula": "Zn5SeS4", "space_group": "I-4m2", "property": "piezoelectric response", "method": {"name": "r²SCAN, from the Berry phases and stresses of strained cells, the Born charges and the vibrations at Γ, at 0 K", "program": "dft", "known_error": "In our tests of r²SCAN on three crystals like wurtzite, d₃₃ was 2 to 20% from the measured one, and a soft crystal's coefficients, or those whose electrons' and atoms' parts largely cancel, can be much further off."}, "notes": ["The coefficients are the independent ones of one domain, in Voigt's notation, with x along a and y in the plane of a and b. e is for a held strain, and d for a free crystal.", "The remaining notes are on the crystal's structure and ground state.", "The gap in r²SCAN is typically 20 to 30% too narrow, by our tests."], "caution": "Some of these results are doubtful; see the notes after them.", "values": {"largest_longitudinal_e_C_per_m2": 0.11, "largest_longitudinal_d_pC_per_N": 1.2, "largest_shear_d_pC_per_N": 2.0, "size_of_hydrostatic_d_pC_per_N": 0.0, "largest_longitudinal_g_mV_m_per_N": 15.1, "largest_thickness_coupling_k2_percent": 0.1, "largest_shear_thickness_coupling_k2_percent": 0.3, "largest_clamped_film_e31f_C_per_m2": 0.1, "largest_harvesting_figure_GPa": 0.1, "e_C_per_m2": {"e15": -0.1, "e31": -0.1}, "d_pC_per_N": {"d15": -2.0, "d31": -1.0}, "elastic_constants_GPa": {"C11": 131, "C12": 34.7, "C13": 61.8, "C33": 103, "C44": 47.7, "C66": 21.2}}, "structure": {"cell": {"a": 3.851, "c": 27.201}, "sites": [["Zn", "2a", 0, 0, 0], ["Zn", "4e", 0, 0, 0.1957], ["Zn", "4e", 0, 0, 0.4022], ["Se", "2c", 0, 0.5, 0.25], ["S", "4f", 0, 0.5, 0.0489], ["S", "4f", 0, 0.5, 0.6468]], "relaxed_in": "r²SCAN", "starting_structure": "a calculated one from the Materials Project"}, "ground_state": {"method": "r²SCAN", "program": "dft", "energy_above_hull_meV_per_atom": 6, "magnetic_order": "none"}, "notes_on_the_results": {"notes": ["The longitudinal e is largest in size along (x, y, z) = (0.82, 0.00, 0.58), at −0.11 C/m². Of that, +0.77 comes from the electrons with the atoms held, and −0.88 from the atoms' shifts.", "A plate's most nearly longitudinal thickness vibration has a coupling k² of up to 0.1%, with the plate's normal along (x, y, z) = (0.81, 0.00, 0.58). Along it, the static permittivity with the cell held is 8.7, and the stiffness against stretching is 140 GPa. A shear thickness vibration's k² is up to 0.3%, with the normal along (x, y, z) = (0.50, 0.50, 0.71). Its motion is along (x, y, z) = (0.71, −0.71, 0.00), with an e of 0.10 C/m² in size and a stiffness at zero field of 48.0 GPa. The static permittivity along that normal is 8.7.", "In a film that its substrate holds in the plane, the transverse coefficient e₃₁,f, which is the charge on its faces for a stretch in the plane, is up to 0.10 C/m² in size, with the film's normal along c. With that normal, e₃₁,f is −0.10 C/m² for a stretch along (x, y, z) = (1.00, 0.00, 0.00), against +0.10 for one across that. Of the −0.10, +0.67 comes from the electrons with the atoms held, and −0.77 from the atoms' shifts. The harvesting figure e₃₁,f²/ε is up to 0.1 GPa, with the normal along c, where the film's relative permittivity is 8.7.", "In size, the largest longitudinal d is 1.2 pC/N, along (x, y, z) = (0.82, 0.00, 0.58). The largest voltage coefficient g of a plate with electrodes on its faces, which is d over the free crystal's permittivity, both along its normal, is 15.1 mV m/N, along (x, y, z) = (0.82, 0.00, 0.58). The largest shear coefficient of any cut is 2.0 pC/N in size, with the field along a, and the shear in a plane that contains the field. The crystal isn't polar, so an equal pressure on all sides gives no polarisation.", "The electrons' and the atoms' parts largely cancel, so e and the figures that follow from it are rough."]}, "run_times": {"this_property": ["r²SCAN DFPT Γ-point phonons, permittivity and Born charges with their ground state (10 atoms, 81 k-points, 81-point k-mesh for the density and further k-points of its own for the field's response): 33 s on 16 vCPUs (AMD EPYC).", "r²SCAN single point with Berry-phase polarisation, 3 runs (10 atoms, 7×7×7 k-mesh): 49 to 67 s each on 4 vCPUs (AMD EPYC), summing to 3.0 min.", "r²SCAN single point with Berry-phase polarisation, 2 runs (10 atoms, 7×7×7 k-mesh): 34 to 36 s each on 16 vCPUs (AMD EPYC).", "Together these used 40 vCPU-minutes."]}}